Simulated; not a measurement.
{"formula": "MgCu2", "space_group": "Fd-3m", "property": "relaxed structure and ground state", "method": {"name": "r²SCAN", "program": "dft", "in_general": "The crystal is relaxed with density functional theory in a plane-wave PAW code, using r²SCAN, a meta-GGA functional, with spin. DFT starts from a learned potential's guess (PET-MAD or PET-OMat) where that lies near the starting structure, and from the starting structure too where the guess goes far. A few collinear magnetic orders are tried wherever a moment survives, and the relaxation keeps the starting symmetry unless such an order lowers it. All this is at 0 K, for perfectly ordered crystals, without zero-point energy, spin–orbit coupling, a Hubbard U or long-range dispersion forces."}, "structure": {"origin_choice": 2, "cell": {"a": 6.957}, "sites": [["Mg", "8a", 0.125, 0.125, 0.125], ["Cu", "16d", 0.5, 0.5, 0.5]], "relaxed_in": "r²SCAN", "starting_structure": "a measured one from the Crystallography Open Database", "before_relaxation": {"space_group": "Fd-3m", "origin_choice": 2, "cell": {"a": 7.021}, "sites": [["Mg", "8a", 0.125, 0.125, 0.125], ["Cu", "16d", 0.5, 0.5, 0.5]]}}, "values": {"volume_Å3_per_atom": 14.03, "density_g_per_cm3": 5.97, "formation_energy_eV_per_atom": -0.126, "cohesive_energy_eV_per_atom": 3.29, "band_gap_eV": 0.0, "magnetic_order": "none"}, "measured": ["Measured at an unlisted temperature: a = 7.021 Å (Zeitschrift für Metallkunde 43, 396, 1952; COD 1524810). The relaxed volume is 2.7% smaller."], "notes_on_the_results": {"notes": ["Relaxed MgCu₂: space group Fd-3m, 6 atoms in the primitive cell, 14.03 Å³ per atom, 5.97 g/cm³", "Neighbours: Mg has 12 Cu at 2.88 Å and 4 Mg at 3.01 Å. Cu has 6 Cu at 2.46 Å and 6 Mg at 2.88 Å [icosahedron].", "Formation energy: −0.126 eV per atom, from hcp Mg (space group P6_3/mmc) and fcc Cu (space group Fm-3m).", "Cohesive energy: 3.29 eV per atom, from free atoms. The elements' own are Mg 1.71, Cu 3.89.", "Magnetism: no moments. No lower state came from starting with parallel spins.", "Band gap (r²SCAN): none, so it is a metal. The density of states at the Fermi level, averaged over about 0.1 eV, is 0.39 per eV per atom."]}, "run_times": {"this_calculation": ["r²SCAN single point, 5 runs (6 atoms): from 2 s (7×7×7 k-mesh, light settings) to 11 s (7×7×7 k-mesh, spin-polarised, light settings) on 4 vCPUs, summing to 32 s.", "r²SCAN relaxation (6 atoms, 432 k-points, 3 steps): 13 s on 4 vCPUs (Intel Xeon Platinum 8488C).", "r²SCAN single point with band energies (6 atoms, 8×8×8 k-mesh, bands at 108 k-points): 7 s on 4 vCPUs (Intel Xeon 6975P-C).", "Together these used 3.5 vCPU-minutes."]}}